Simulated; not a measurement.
{"step": "Ta(HCl)(NH)Cl* → Ta(NH)Cl* + HCl*", "face": "ε-TaN(10-11)", "about": "Part of a network of reactions for the thermal atomic layer deposition of TaN on itself. The slab was cut from the crystal at rev-vdW-DF2's lattice (a = 5.210, c = 2.913 Å), and is 9.2 Å thick, with its lowest 58% of atoms held and N outermost. In rev-vdW-DF2 it had the lowest surface energy of 12 endings with the film's own formula, of 4 low-index faces that aren't polar, each in its smallest cell. In rev-vdW-DF2's tests of this slab with Cl, CO and an adatom, a finer k-mesh than the energies' moved an energy of adsorption by up to 0.02 eV (0.7%), a wider cell (where the site was the same) by 0.006 eV (0.3%), and more held layers by 0.03 eV (1.1%), where the percentages are of those energies' mean size. Vibrations are taken on a rigid slab, so by the reduced mass the stretch of a bond to one of its N, other than H's, can be a quarter or more too low. The film is taken to be this form of the crystal, though it may grow in another, or be amorphous.", "method": "Plane-wave PAW DFT in our DFT code. rev-vdW-DF2 made the structures and vibrations, from starts that learned potentials proposed, and r²SCAN+rVV10, optB88-vdW and RPBE are single points on those structures. optB88-vdW is close kin to rev-vdW-DF2, so their agreement shows little, and RPBE has no dispersion, so it binds large fragments too weakly. A star marks what is adsorbed. Each fragment is alone in its cell on a clean face, where a film that grows is crowded and rough. Energies are electronic, with no zero-point energy unless they say so. The slab is Ta48N48, with its lowest 56 atoms held, in a cell of 1.12 nm² by 30 Å, with a dipole correction. Its k-mesh is 2×2 shifted for structures and 3×3 shifted for energies, which are extrapolated from a Gaussian smearing of 0.2 eV. Each energy had a search for lower electronic states. rev-vdW-DF2's also tested for a magnet, and the other methods have spin only where it found one. Wavenumbers are with the slab held still, so by the reduced mass the stretch of a bond to one of its atoms is too low, by up to about half where that atom is much the lighter. Reactants and products are each at their lowest found, and apart, from runs that aren't among those timed here. Atoms count as bonded within 1.22 times the sum of their covalent radii plus 0.1 Å, and hollows of different stacking aren't told apart.", "search": "The learned potential PET-MAD began 18 scans and 40 guesses with the bonds half made, and refined the lowest, which it also tried at 24 other places. Another learned potential climbed from 32 copies of the lowest tops. DFT tried 1 of the lowest paths, and a lower one may exist. Moves between sites and conformers are taken to be faster than the step. One calculator jumped between all these structures, which is the likely cause of any warning on its trajectory's energy.", "known_errors": ["Against 15 barriers of small molecules on Ru, Rh, Ir and NiAl, derived from measurements (three are those of functionals that match molecular beams, one of them RPBE), the mean absolute error was 0.41 eV (46% of the mean size) in rev-vdW-DF2, 0.50 (55%) in r²SCAN+rVV10, 0.35 (39%) in optB88-vdW and 0.16 (18%) in RPBE. On average rev-vdW-DF2 put the 7 from the gas 0.56 eV (77%) too low, the 5 splittings on the surface 0.29 eV (31%) too low and the 3 recombinations 0.28 eV (22%) too high. In rev-vdW-DF2, 29 differences between them of over 0.2 eV (0.87 on average) were 58% off, and 86% had the right sign. So rev-vdW-DF2 missed our pass mark (0.2 eV and 25%, with differences under 50% off and 85% right in sign). RPBE met it. Trends between faces are barely tested. No measured case had a halogen, a precursor or a large ligand, or was on Mo or a silicide.", "In all 26 whole reactions that were checked against tabulated enthalpies (of metal halides, carbonyls and RuO₄), all four methods put the way from the gaseous precursor to the film too far uphill, by a mean 1.6 to 1.9 eV a molecule (47% to 57% of the mean size). Their spread doesn't show this error, and how it's shared among the steps is unknown.", "A random 162 steps were searched again on PET-MAD alone, about three times as hard and from another seed. In rev-vdW-DF2 its top was over 0.1 eV lower (about 14% of a typical barrier) in 24, and that much higher in 11. Only 10 of the lower ones were converged saddles that lead to the products, and those were at most 0.5 eV lower.", "As a test of the program alone, VASP made r²SCAN+rVV10 single points on the same structures for 1099 steps of smaller fragments without spin. Its barriers differed from our DFT code's by a mean 0.004 eV (0.6% of their mean size), and by at most 0.03."], "outcome": "On the lowest proposed path DFT couldn't converge this step's saddle, so the barrier is only an estimate, which may be too high or too low. The top is no stationary point: DFT relaxed it with its reacting coordinates held where PET-MAD's path was highest, and with springs on any other bond within the adsorbate that was about to part. ", "in_rev-vdW-DF2": {"apart": {"Ta(HCl)(NH)Cl*": "Ta to 1 N and 4 Ta; N to 2 Ta", "Ta(NH)Cl*": "Ta to 1 N and 4 Ta; N to 2 Ta"}, "at_the_top": {"bonds_to_the_slab_Å": {"Ta1–N(s)": [2.04, 2.12], "Ta1–Ta(s)": [2.69, 3.16, 3.26, 3.44], "Cl4–Ta(s)": [2.94], "N5–Ta(s)": [2.04]}, "own_bonds_Å": {"Ta1–Cl2": 2.95, "Cl2–H3": 1.3, "Ta1–Cl4": 2.46, "Ta1–N5": 2.02, "N5–H6": 1.02}, "bader_charge_e": 0.11, "bader_charges_e": {"Ta1": 1.8, "Cl2": -0.29, "H3": 0.32, "Cl4": -0.69, "N5": -1.4, "H6": 0.37}, "work_function_eV": {"clean": 4.28, "with_it": 3.55}, "d_band_centre_of_the_bonded_atoms_when_clean_eV": 0.92, "largest_move_of_a_slab_atom_Å": 0.21, "wavenumbers_cm-1": "17 48 63 73 88 116 132 148 185 207 268 326 544 568 575 776 2718 3413", "structure_Å": "Ta1 0.00 0.00 1.03; Cl2 -0.38 -1.39 3.60; H3 -1.26 -0.49 3.95; Cl4 -1.74 1.32 2.16; N5 1.89 -0.68 1.27; H6 2.28 -1.02 2.16; Ta(s) -1.25 -0.17 -1.35; Ta(s) 0.70 2.43 -0.87; Ta(s) 0.69 -2.80 -0.85; N(s) 0.79 0.39 -0.90; Ta(s) 2.91 -0.19 -0.42; N(s) -0.78 -1.68 0.17; Ta(s) -2.38 2.42 -0.50"}}, "notes": ["HCl* has no energy, as it relaxed to Cl* + H*."], "run_times": ["a search for a fragment's poses with the learned potential PET-MAD (102 atoms): 1,074 s on 16 vCPUs (Intel Xeon).", "a search for a step's saddles with the learned potential PET-MAD (102 atoms): 1,367 s on 16 vCPUs (AMD EPYC).", "rev-vdW-DF2 search for a saddle and its ends in our DFT code, with the learned potential PET-MAD choosing the steps, 2 runs (102 atoms): 698 to 7,553 s each on 16 vCPUs (AMD EPYC, Intel Xeon).", "rev-vdW-DF2 relaxation of a slab in our DFT code (96 atoms): 72 s on 16 vCPUs (AMD EPYC).", "rev-vdW-DF2 single point on a slab in our DFT code, with a search for lower electronic states, 3 runs (96 to 102 atoms): 60 to 1,210 s each on 16 vCPUs (AMD EPYC).", "r²SCAN+rVV10 single point on a slab in our DFT code, with a search for lower electronic states, 2 runs (96 to 102 atoms): 316 to 865 s each on 16 vCPUs (AMD EPYC, Intel Xeon).", "optB88-vdW single point on a slab in our DFT code, with a search for lower electronic states, 2 runs (96 to 102 atoms): 140 to 234 s each on 16 vCPUs (AMD EPYC, Intel Xeon).", "RPBE single point on a slab in our DFT code, with a search for lower electronic states, 2 runs (96 to 102 atoms): 82 to 107 s each on 16 vCPUs (AMD EPYC).", "searches for saddles and their ends with a learned potential, and not DFT (102 atoms): 44 s on one shared H100.", "rev-vdW-DF2 force constants of an adsorbate by finite differences in our DFT code (102 atoms): 1,001 s on 16 vCPUs (AMD EPYC)."]}